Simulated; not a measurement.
{"property": "hyperfine couplings of a paramagnetic defect, as ESR and ENDOR would see them", "host": "monoclinic HfO₂", "formula": "HfO2", "defect": "C on a site of O next to Ca on a site of Hf", "symbol": "C_O–Ca_Hf", "charge": 0, "spin_S": "1", "lies_on": "site 2 of O's 2 kinds (3 Hf at a mean 2.08 Å in the crystal)", "method": "Every coupling is calculated by DFT, and not measured, in the plane-wave PAW program VASP 6.6.1 (a patched build), with the tensors as in Szász, Hornos, Marsman and Gali (Phys. Rev. B 88, 075202). Each is under its method's name: the screened hybrid HSE06; DD-PBE0, an unscreened hybrid with a share of 1/ε∞ = 0.22 of exact exchange (with ε∞ from r²SCAN in our DFT code); the meta-GGA r²SCAN; or the GGA PBEsol. With less exact exchange a trapped carrier tends to spread further. The cell has 144 sites, on r²SCAN's lattice from our DFT code, with the Γ point alone, a cutoff of 400 eV and the PAW files C, Ca_sv_GW, Hf_sv and O. The starting structure and the spin came from an earlier search over sites, shapes and spins, in r²SCAN and HSE06 in our DFT code. HSE06 relaxed it at that spin, aiming at forces under 0.05 eV/Å. Each method was then made self-consistent at that one structure and spin, from HSE06's orbitals. The contact term includes VASP's perturbative term for the core's polarisation at C and O, which VASP finds with a GGA's potential in every method. It leaves out the frozen core's polarisation at Ca and Hf. No quadrupole coupling is given for Hf, as the field gradient there depends too much on the PAW file or on spin–orbit coupling. The calculation is scalar-relativistic, with no spin–orbit coupling, and so has no g shift and no orbital term. It has no vibrations either. Nuclear spins, moments and abundances are from EasySpin's table, after Stone (IAEA INDC(NDS)-0658 and 0650).", "lab_check": "For nuclei other than transition-metal guests' own, the method passed its check against 73 measured couplings of 45 centres: HSE06's median error in a coupling's size was 7%, with 65 within 30%. DD-PBE0's was 7%, r²SCAN's 10% and PBEsol's 19%. HSE06's median error in 16 measured quadrupole couplings' sizes was 8%, and 58 of 71 centres had the point group of their source's model. Signs weren't checked, and many of the measured values were read from abstracts or from others' tables. Another 8 measured centres have no finished calculation.", "known_error": "In tests in HSE06 on a few centres, the largest coupling of the atom with the most spin changed by up to 7% in a cell twice as large (5 centres, in SiC, AlN, Si₃N₄ and HfO₂), by up to 3% with a higher cutoff and finer grids (9 centres), and by under 1% when relaxed further (10). In the first two of those tests, weaker couplings changed by up to 11% and 6%. All of those were at the Γ point. For five more centres in smaller cells of InGaZnO₄, In₂O₃ and ZnO, three of them at a mean-value point, the higher cutoff and finer grids changed none by over 4%. In narrower gaps the spin reaches further, and the errors are larger: for Se⁺ in Si, in PBEsol, 512 sites on a mesh changed the nearest Si's coupling by about 20%, and a weaker one by over a factor of two. Each PAW file was tested on a few small radicals or free ions, against all-electron X2C in PySCF in the same functional, with the coupling's operator by our own code. Each isotope below has VASP's error in a for the worst test with s-like spin, and for the worst with pure p or d spin, whose a comes from polarisation alone, where there was such a test. Those errors are percentages of the all-electron HSE06 value, and a positive one lies on the side away from zero. With p or d spin, much of r²SCAN's and PBEsol's difference from HSE06 in a is this error in the core's treatment, so b and the atoms' spins compare the functionals more fairly. The field gradients weren't tested in that way. Quadrupole couplings of B, Zn, Ga, Ge and In may be somewhat off. Searching 61 defects again, with three times the random moves, found a lower state at 7 of their 183 stable charges (4%).", "definitions": "Couplings are for H = S·A·I, with the state's whole spin S, and include the sign of the isotope's magnetic moment. The isotropic part a is the contact term. The axial part b is half of the dipolar principal value of largest size, so an axial tensor has a + 2b along its axis and a − b across it. At g = 2, 28.0 MHz splits a line by 1 mT. Vzz is the electric field gradient's principal value of largest size, and η is |Vxx − Vyy|/|Vzz|. In the methods other than HSE06, b and Vzz are from the principal values whose axes lie nearest to HSE06's. An atom's spin is the net spin, in electrons, of all the space that is nearer to it than to any other atom, so a vacancy's is shared among its neighbours. The parts by angular momentum are those within its PAW sphere, which misses much of a diffuse orbital and can take in some of a neighbour's. Places are in Å from the defect's middle. They and the axes are in the Cartesian frame of the primitive cell below. A small v is a vacancy.", "notes": ["Another state, with S = 0, was relaxed too, and in HSE06 lies 0.10 eV above this one."], "structure_in_HSE06": {"in_words": "One C lies between the sites, with 1 O at 1.33 Å, 3 Hf at 2.34 to 2.75 Å and 1 Ca at 2.42 Å. One Ca lies on a 7-fold site of Hf, with 6 O at 2.16 to 2.36 Å and 1 C at 2.42 Å. A 3-fold site of O is empty, 1.10 Å from the C and 2.32 Å from the Ca. Those two atoms are 2.42 Å apart. Of the host's other atoms, these have drawn apart: Hf–O from 2.14 to 2.80 Å.", "atoms_as_element_x_y_z_spin": ["C 0.56 -0.79 0.20 1.25", "Ca -0.71 0.83 -1.08 0.04", "O 0.64 -0.97 -1.11 0.27", "Hf -1.10 -1.62 1.61 0.08", "Hf 1.97 1.08 1.11 0.08", "O -1.38 2.24 -2.57 0.00", "O 1.25 1.75 -0.65 0.02", "O -1.81 2.27 0.23 0.00", "O -1.70 -0.50 -2.73 0.00", "O -2.22 -0.56 0.09 0.03", "O -0.18 -0.73 3.27 0.00", "O 3.10 -0.52 -0.05 0.04", "O 0.61 -2.78 1.98 0.05", "O 0.63 2.40 1.91 0.01", "Hf 2.43 -2.05 -1.39 0.03", "O 2.55 -0.43 2.54 0.01", "O 1.18 -3.55 -0.73 0.01"]}, "spin_on_all_atoms_by_element": {"HSE06": {"C": 1.25, "Ca": 0.04, "Hf": 0.21, "O": 0.5}, "DD-PBE0": {"C": 1.24, "Ca": 0.04, "Hf": 0.21, "O": 0.51}, "r²SCAN": {"C": 1.24, "Ca": 0.04, "Hf": 0.21, "O": 0.51}, "PBEsol": {"C": 1.15, "Ca": 0.04, "Hf": 0.24, "O": 0.56}}, "isotopes": {"¹³C": {"I": "1/2", "γ/2π_MHz/T": 10.708, "natural_abundance_percent": 1.07, "tests_on_radicals": {"with s-like spin": {"all_electron_a_in_HSE06_MHz": 288, "VASP's_error_percent": {"HSE06": 1, "r²SCAN": 9, "PBEsol": 5}}, "with pure p spin": {"all_electron_a_in_HSE06_MHz": 83.2, "VASP's_error_percent": {"HSE06": 5, "r²SCAN": 40, "PBEsol": 19}}, "VASP's_error_in_b_in_HSE06_percent": 3}}, "⁴³Ca": {"I": "7/2", "γ/2π_MHz/T": -2.869, "Q_barn": -0.0408, "natural_abundance_percent": 0.135, "tests_on_radicals": {"with s-like spin": {"all_electron_a_in_HSE06_MHz": -299, "VASP's_error_percent": {"HSE06": 2, "r²SCAN": 3, "PBEsol": 3}}, "VASP's_error_in_b_in_HSE06_percent": -3}}, "¹⁷⁷Hf": {"I": "7/2", "γ/2π_MHz/T": 1.728, "Q_barn": 3.37, "natural_abundance_percent": 18.6, "tests_on_radicals": {"with pure d spin": "none", "with s-like spin": {"all_electron_a_in_HSE06_MHz": 511, "VASP's_error_percent": {"HSE06": 10, "r²SCAN": 10, "PBEsol": 12}}, "VASP's_error_in_b_in_HSE06_percent": -7}}, "¹⁷O": {"I": "5/2", "γ/2π_MHz/T": -5.774, "Q_barn": -0.0256, "natural_abundance_percent": 0.038, "tests_on_radicals": {"with s-like spin": {"all_electron_a_in_HSE06_MHz": -275, "VASP's_error_percent": {"HSE06": 3, "r²SCAN": 15, "PBEsol": 6}}, "with pure p spin": {"all_electron_a_in_HSE06_MHz": -58.8, "VASP's_error_percent": {"HSE06": 5, "r²SCAN": 69, "PBEsol": 19}}, "VASP's_error_in_b_in_HSE06_percent": 2}}}, "about_the_shells": "No symmetry was imposed on the runs. The approximate point group has those of the crystal's operations that keep the nearby atoms within 0.07 Å (0.2 Å in a flexible network, if its bonds match), and the main spins and their couplings within 15%, in HSE06 or on a mesh if one was run. Spins and tensors are averaged over it, since the supercell and its k-point often have less symmetry than the defect. Where they split like nuclei by more than that, the group found is too low. A shell is the nuclei of one element that lie about as far from the defect's middle and whose principal values match within about 5% of the largest, by symmetry or by chance. Its values are their mean, and its place, neighbours and axis are those of one of them. Only the defect's own atoms, those with the most spin and the most strongly coupled are given, and none that lies nearly as close to the defect's image in the next cell. The values are for one frozen structure, whose spin can be gathered on fewer atoms than ESR finds. A real centre that hops or tunnels between like distortions shows their average, and one on another of the host's sites may differ.", "approximate_point_group": "C1", "shells": [{"nucleus": "¹³C", "count": 1, "role": "the defect's own and the one with the most spin in HSE06", "place_Å": "0.56 -0.79 0.20", "neighbours": "1 O at 1.33 Å, 3 Hf at 2.34 to 2.75 Å and 1 Ca at 2.42 Å", "spin_on_each_atom": {"HSE06": 1.251, "DD-PBE0": 1.243, "r²SCAN": 1.238, "PBEsol": 1.146}, "spin_in_its_sphere_in_HSE06": {"s": 0.039, "p": 0.631}, "isotropic_a_MHz": {"HSE06": 60.4, "DD-PBE0": 58.9, "r²SCAN": 113, "PBEsol": 51.7}, "core's_part_of_a_in_HSE06_MHz": -69.1, "axial_b_MHz": {"HSE06": -31.9, "DD-PBE0": -31.7, "r²SCAN": -33.1, "PBEsol": -28.3}, "principal_values_in_HSE06_MHz": [99.6, 85.0, -3.26], "axis_of_b_in_HSE06": "-0.13 0.22 0.97"}, {"nucleus": "⁴³Ca", "count": 1, "role": "the defect's own", "place_Å": "-0.71 0.83 -1.08", "from_the_nearest_atom_with_the_most_spin_Å": 2.42, "neighbours": "6 O at 2.16 to 2.36 Å and 1 C at 2.42 Å", "spin_on_each_atom": {"HSE06": 0.04, "DD-PBE0": 0.04, "r²SCAN": 0.04, "PBEsol": 0.045}, "spin_in_its_sphere_in_HSE06": {"p": 0.003, "d": 0.023}, "isotropic_a_MHz": {"HSE06": 0.2, "DD-PBE0": 0.22, "r²SCAN": 0.06, "PBEsol": 0.27}, "axial_b_MHz": {"HSE06": -1.17, "DD-PBE0": -1.17, "r²SCAN": -1.21, "PBEsol": -1.17}, "principal_values_in_HSE06_MHz": [-2.14, 1.54, 1.21], "axis_of_b_in_HSE06": "0.14 -0.23 0.96", "quadrupole_coupling_eQVzz/h_MHz": {"HSE06": -2.82, "DD-PBE0": -2.82, "r²SCAN": -2.9, "PBEsol": -2.76}, "η_in_HSE06": 0.62}, {"nucleus": "¹⁷⁷Hf", "count": 1, "place_Å": "-1.10 -1.62 1.61", "from_the_nearest_atom_with_the_most_spin_Å": 2.34, "neighbours": "6 O at 2.10 to 2.17 Å and 1 C at 2.34 Å", "spin_on_each_atom": {"HSE06": 0.083, "DD-PBE0": 0.083, "r²SCAN": 0.081, "PBEsol": 0.09}, "spin_in_its_sphere_in_HSE06": {"s": 0.003, "p": 0.006, "d": 0.059}, "isotropic_a_MHz": {"HSE06": 54.6, "DD-PBE0": 54.5, "r²SCAN": 48.8, "PBEsol": 51.6}, "axial_b_MHz": {"HSE06": 5.25, "DD-PBE0": 5.29, "r²SCAN": 4.88, "PBEsol": 5.21}, "principal_values_in_HSE06_MHz": [65.1, 50.1, 48.6], "axis_of_b_in_HSE06": "-0.65 -0.27 0.71"}, {"nucleus": "¹⁷⁷Hf", "count": 1, "place_Å": "1.97 1.08 1.11", "from_the_nearest_atom_with_the_most_spin_Å": 2.51, "neighbours": "6 O at 2.02 to 2.28 Å and 1 C at 2.51 Å", "spin_on_each_atom": {"HSE06": 0.08, "DD-PBE0": 0.08, "r²SCAN": 0.077, "PBEsol": 0.084}, "spin_in_its_sphere_in_HSE06": {"s": 0.002, "p": 0.005, "d": 0.051}, "isotropic_a_MHz": {"HSE06": 45.5, "DD-PBE0": 45.5, "r²SCAN": 41.8, "PBEsol": 44.8}, "axial_b_MHz": {"HSE06": 4.58, "DD-PBE0": 4.61, "r²SCAN": 4.22, "PBEsol": 4.52}, "principal_values_in_HSE06_MHz": [54.6, 41.0, 40.8], "axis_of_b_in_HSE06": "0.67 0.69 0.29"}, {"nucleus": "¹⁷O", "count": 1, "place_Å": "0.64 -0.97 -1.11", "from_the_nearest_atom_with_the_most_spin_Å": 1.33, "neighbours": "1 C at 1.33 Å, 2 Hf at 2.11 to 2.80 Å and 1 Ca at 2.25 Å", "spin_on_each_atom": {"HSE06": 0.272, "DD-PBE0": 0.273, "r²SCAN": 0.267, "PBEsol": 0.28}, "spin_in_its_sphere_in_HSE06": {"s": 0.004, "p": 0.195}, "isotropic_a_MHz": {"HSE06": -12.8, "DD-PBE0": -11.8, "r²SCAN": -23.2, "PBEsol": -3.71}, "core's_part_of_a_in_HSE06_MHz": 18.4, "axial_b_MHz": {"HSE06": 11.7, "DD-PBE0": 11.7, "r²SCAN": 11.1, "PBEsol": 11.3}, "principal_values_in_HSE06_MHz": [-31.3, -17.6, 10.6], "axis_of_b_in_HSE06": "-0.19 0.25 0.95", "quadrupole_coupling_eQVzz/h_MHz": {"HSE06": -6.23, "DD-PBE0": -6.2, "r²SCAN": -6.24, "PBEsol": -5.59}, "η_in_HSE06": 0.22}, {"nucleus": "¹⁷O", "count": 1, "place_Å": "3.10 -0.52 -0.05", "from_the_nearest_atom_with_the_most_spin_Å": 2.57, "neighbours": "4 Hf at 2.10 to 2.28 Å", "spin_on_each_atom": {"HSE06": 0.044, "DD-PBE0": 0.045, "r²SCAN": 0.045, "PBEsol": 0.049}, "spin_in_its_sphere_in_HSE06": {"s": 0.003, "p": 0.026}, "isotropic_a_MHz": {"HSE06": -13.3, "DD-PBE0": -13.2, "r²SCAN": -14.6, "PBEsol": -12.1}, "core's_part_of_a_in_HSE06_MHz": 2.08, "axial_b_MHz": {"HSE06": -3.09, "DD-PBE0": -3.11, "r²SCAN": -3.29, "PBEsol": -3.26}, "principal_values_in_HSE06_MHz": [-19.4, -10.3, -10.1], "axis_of_b_in_HSE06": "0.92 0.28 -0.28", "quadrupole_coupling_eQVzz/h_MHz": {"HSE06": -1.1, "DD-PBE0": -1.09, "r²SCAN": -1.05, "PBEsol": -1.02}, "η_in_HSE06": 0.43}, {"nucleus": "¹⁷O", "count": 1, "place_Å": "0.61 -2.78 1.98", "from_the_nearest_atom_with_the_most_spin_Å": 2.67, "neighbours": "3 Hf at 2.02 to 2.10 Å", "spin_on_each_atom": {"HSE06": 0.052, "DD-PBE0": 0.052, "r²SCAN": 0.054, "PBEsol": 0.06}, "spin_in_its_sphere_in_HSE06": {"s": 0.003, "p": 0.036}, "isotropic_a_MHz": {"HSE06": -11.1, "DD-PBE0": -11.0, "r²SCAN": -12.4, "PBEsol": -9.8}, "core's_part_of_a_in_HSE06_MHz": 3.01, "axial_b_MHz": {"HSE06": -3.98, "DD-PBE0": -4.01, "r²SCAN": -4.27, "PBEsol": -4.32}, "principal_values_in_HSE06_MHz": [-19.1, -7.2, -7.13], "axis_of_b_in_HSE06": "-0.25 -0.66 0.71", "quadrupole_coupling_eQVzz/h_MHz": {"HSE06": -0.83, "DD-PBE0": -0.8, "r²SCAN": -0.67, "PBEsol": -0.61}, "η_in_HSE06": 0.97}, {"nucleus": "¹⁷O", "count": 1, "place_Å": "-2.22 -0.56 0.09", "from_the_nearest_atom_with_the_most_spin_Å": 2.79, "neighbours": "3 Hf at 2.13 to 2.19 Å and 1 Ca at 2.36 Å", "spin_on_each_atom": {"HSE06": 0.033, "DD-PBE0": 0.033, "r²SCAN": 0.034, "PBEsol": 0.037}, "spin_in_its_sphere_in_HSE06": {"s": 0.002, "p": 0.019}, "isotropic_a_MHz": {"HSE06": -6.82, "DD-PBE0": -6.75, "r²SCAN": -7.82, "PBEsol": -6.08}, "core's_part_of_a_in_HSE06_MHz": 1.59, "axial_b_MHz": {"HSE06": -2.02, "DD-PBE0": -2.03, "r²SCAN": -2.14, "PBEsol": -2.03}, "principal_values_in_HSE06_MHz": [-10.9, -5.08, -4.52], "axis_of_b_in_HSE06": "0.99 0.09 0.04", "quadrupole_coupling_eQVzz/h_MHz": {"HSE06": 1.4, "DD-PBE0": 1.38, "r²SCAN": 1.3, "PBEsol": 1.19}, "η_in_HSE06": 0.62}], "zero_field_splitting": {"about": "It's for H = D(Sz² − S(S+1)/3) + E(Sx² − Sy²), and has only the electrons' magnetic dipole interaction, in one spin-polarised determinant. That leaves out spin–orbit coupling, which matters beside heavier atoms, or where two spins share one atom or a diatomic. It isn't corrected for spin contamination, which can change it by tens of per cent. A D or an E under about 150 MHz can be wholly the supercell's, and where E is near D/3, D's sign means little. Unless symmetry makes it zero, a small E beside a large D is rough, and is given only as a bound. It missed its check against 8 measured centres in diamond, SiC and h-BN: HSE06's median error in D's size was 42%, with 6 too large, and PBEsol's was 23%.", "D_MHz": {"HSE06": 17224, "DD-PBE0": 16991, "r²SCAN": 17999, "PBEsol": 13908}, "size_of_E_MHz": {"HSE06": "under 290", "DD-PBE0": "under 280", "r²SCAN": "under 290", "PBEsol": "under 230"}, "axis_in_HSE06": "-0.12 0.21 0.97"}, "agreement_between_methods": {"about": "Each is against HSE06. The overlap is 1 − Σ|s − s′|/Σ(|s| + |s′|) over all atoms, and is 1 where their spins are the same. The counts and the mean are over the shells above that have a principal value of 5 MHz or more in HSE06, and the mean is of the changes' sizes, in the principal value whose axis lies nearest to that of HSE06's largest. DD-PBE0 has nearly HSE06's share of exact exchange in this host, so their agreement is little test.", "DD-PBE0": {"overlap_of_the_atoms'_spins": 1.0, "shells_with_the_same_sign_of_a": "7 of 7", "same_strongest_shell": true, "mean_change_in_the_largest_principal_value_percent": 1}, "r²SCAN": {"overlap_of_the_atoms'_spins": 0.99, "shells_with_the_same_sign_of_a": "7 of 7", "same_strongest_shell": true, "mean_change_in_the_largest_principal_value_percent": 19}, "PBEsol": {"overlap_of_the_atoms'_spins": 0.95, "shells_with_the_same_sign_of_a": "7 of 7", "same_strongest_shell": true, "mean_change_in_the_largest_principal_value_percent": 9}}, "host_crystal": {"space_group": "P2_1/c", "primitive_cell_Å": ["5.1136 0.0000 -0.0068", "0.0000 5.1816 0.0000", "-0.8647 0.0000 5.2237"], "supercell_matrix": [[-1, 2, -1], [1, 2, 1], [2, -1, -1]], "nearest_image_Å": 12.4}, "run_times": ["a rough start in PBEsol or PBEsol+U, an HSE06 relaxation, and the couplings in HSE06 and then in the three other methods, in VASP (144 atoms): 7,934 s on 16 vCPUs (AMD EPYC).", "a rough start in PBEsol or PBEsol+U and an HSE06 relaxation of the other state, in VASP (144 atoms): 5,308 s on 16 vCPUs (AMD EPYC)."]}